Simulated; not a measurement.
{"formula": "Sc5Ga3", "space_group": "C2/m", "property": "magnetic ground state among collinear orders", "method": {"name": "r²SCAN", "program": "dft", "known_error": "On metals with no moment on V to Ni or in an f shell in our tests, it told rightly whether a magnet has a net moment or is an antiferromagnet in 4 of 7, gave moments to 7 of 18 that have no magnetic order, and made weak magnets' moments several times too large. Its competing phases and elements may have used one too. Put on one zero, their energies agreed within 0.13 meV per atom in nine of ten, but about one magnetic run in fifty ended in another state."}, "notes": ["The moments are spins alone, and a site's is that within a sphere whose radius is about 0.4 of its atom's shortest bond.", "A label such as Sc3 counts that element's sites, in the structure's order.", "The polarisation is averaged over about 0.1 eV.", "This is the lowest state found from eight collinear starts."], "caution": "Some of these results are doubtful; see the notes after them.", "structure": {"cell": {"a": 8.053, "b": 13.935, "c": 5.958, "beta": 91.52}, "sites": [["Sc", "4g", 0, 0.1499, 0], ["Sc", "4h", 0, 0.1825, 0.5], ["Sc", "4i", 0.2667, 0, 0.2634], ["Sc", "8j", 0.1236, 0.3798, 0.2415], ["Ga", "4i", 0.0943, 0, 0.6961], ["Ga", "8j", 0.2, 0.2989, 0.783]], "relaxed_in": "r²SCAN", "starting_structure": "a calculated one from the Materials Project"}, "values": {"magnetic_order": "ferromagnetic", "kind_of_order_is_decided_in_this_method": false, "net_moment_μB_per_formula_unit": 0.29, "magnetisation_T": 0.02, "site_moments_μB": {"Sc3": 0.04}, "spin_polarisation_at_fermi_level_percent": 12}, "ground_state": {"method": "r²SCAN", "program": "dft", "energy_above_hull_meV_per_atom": 9}, "notes_on_the_results": {"notes": ["Its moments are too faint for the states to be ranked, so the kind of order isn't decided.", "DFT often gives a metal weak moments that the real one lacks, so this one's may not be real."]}}